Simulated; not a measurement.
{"formula": "BaMg2IrZn", "space_group": "P4/mmm", "property": "optical response and colour of a metal", "method": {"name": "r²SCAN", "program": "dft", "known_error": "In our tests on 21 metals, its reflectance near 633 nm missed the measured one by 4 percentage points in the median, but by 19 to 28 in copper, TiN and AuAl₂, and in an earlier test by 38 in VN."}, "notes": ["The spectrum is that of independent particles, without local fields or spin–orbit coupling. The free electrons' damping isn't calculated, but taken as 0.1 eV. The transitions between bands are smeared by 0.1 eV, and their lifetimes, which would smooth peaks and dips, are left out.", "A reflectance is a flat surface's at normal incidence, and the colour is that of its mirror reflection in daylight. They and ε are means over polarisations. The film is free-standing and has that mean ε, and the sunlight is AM1.5G. The sphere is far smaller than the wavelength, and a value for a range is a mean over photon energy.", "The lowest plasmon is taken as the first energy at which ε₁ rises through zero with an ε₂ under 2, or under 5 if that zero is sharp. The strongest peak of energy loss can lie far higher. Over 8 eV ε₁ often grazes zero, so the plasmon can be many eV wide, and another zero could have counted. Its energy hasn't been tested against measurement."], "values": {"unscreened_plasma_energy_of_free_electrons_eV": 4.27, "least_unscreened_plasma_energy_over_polarisations_eV": 4.21, "polarisation_of_plasmon_and_onset": "none, as they are those of the mean ε", "lowest_plasmon_eV": 9.92, "interband_onset_eV": null, "reflectance_percent": {"450 nm": 41, "550 nm": 38, "633 nm": 34, "650 nm": 32}, "permittivity_at_633_nm": {"ε1": 8.5, "ε2": 8.6}, "interband_ε2": {"0.5 eV": 10, "0.75 eV": 6.0, "1 eV": 3.8, "1.25 eV": 2.8, "1.5 eV": 2.8, "2 eV": 9.1, "3 eV": 11, "5 eV": 4.8}, "colour_CIELAB": {"L*": 68, "a*": -1, "b*": -4, "C*": 4}, "sunlight_absorbed_by_an_opaque_piece_percent": 56, "daylight_through_a_10_nm_film_percent": 38, "width_of_hyperbolic_range_eV": 0.0, "absorption_of_a_small_sphere_in_water_um2_per_um3": {"400 to 700 nm": 15, "700 to 1350 nm": 15}, "mean_interband_ε2_from_800_to_2500_nm": 4.6}, "structure": {"cell": {"a": 5.049, "c": 4.993}, "sites": [["Ba", "1a", 0, 0, 0], ["Mg", "2e", 0, 0.5, 0.5], ["Ir", "1d", 0.5, 0.5, 0.5], ["Zn", "1c", 0.5, 0.5, 0]], "relaxed_in": "r²SCAN", "starting_structure": "a calculated one from the Alexandria database"}, "ground_state": {"method": "r²SCAN", "program": "dft", "energy_above_hull_meV_per_atom": 43, "magnetic_order": "none"}, "notes_on_the_results": {"notes": ["The free electrons' plasma energy is 4.27 eV (4.2 across c and 4.4 along c). The mean ε₁ first rises through zero at 1.36 eV, but with an ε₂ of 3.4 that is too damped to count as a plasmon. With such a loss a zero counts only if its width is under a fifth of its energy, and this one's width is 0.31 eV. The lowest zero that is sharp, or has little loss, is the plasmon at 9.92 eV.", "Up to 8 eV, the mean ε₂ of the transitions between bands has local peaks of 12 at 2.8 eV and 11 at 3.7 eV. It is already over 1 at 0.3 eV, the lowest energy that is looked at, so no onset is given. A clear window, in which it stays under 1 just above the plasmon, is looked for only where the plasmon lies under 5 eV.", "At 633 nm, depending on the polarisation, it reflects 31% across c and 39% along c, a contrast of 8 points.", "Between 0.5 and 5 eV, a small sphere of it in water absorbs with its most prominent peak at 1.25 eV, where its cross-section for each volume is 32 μm² per μm³ and ε is −3.4 + 3.7i for the polarisation that absorbs most. By 5 eV that cross-section has risen further, to 86. The sphere's plasmon needs ε₁ near −3.5 and a small ε₂.", "From 5.28 eV to 5.49 eV, ε₁ is negative for one polarisation and positive for another, and that is the widest of several such stretches. But to count as hyperbolic it has to be larger in size than ε₂ in both, and no such range is 0.05 eV wide. Within that stretch it comes nearest at 5.36 eV, where ε is 0.06 + 4.6i across c and −1.7 + 4.6i along c."]}, "run_times": {"this_property": ["r²SCAN single point with independent-particle optics (5 atoms, 432 k-points, 76 bands, k·p interpolation between the k-points): 44 s on 4 vCPUs (AMD EPYC)."]}}